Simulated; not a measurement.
{"material": "amorphous As₅Te₅₀Se₄₅", "nominal_atomic_percent": {"As": 5.0, "Se": 45.0, "Te": 50.0}, "how_its_cells_were_made": "A learned potential (a NEP) cooled 6 melts of about 100 atoms (starting temperature 1200 K) at 0.7 K/ps, under 0.3 GPa, and another, PET-MAD, annealed them. VASP, in r²SCAN+rVV10 without spin, then relaxed each glass's atoms and volume at 0 K. The melts were cooled under a load, which was chosen to bring six trial glasses near their measured densities. So fast a quench leaves more disorder than a real glass has, and the composition may really crystallise or unmix.", "cell": "Number 3 of 5. One cell's values scatter about the glass's.", "atoms_in_the_cell": {"As": 4, "Se": 45, "Te": 50}, "structure": {"method": "A learned potential's quench, last relaxed in r²SCAN+rVV10 by our DFT code.", "cubic_cell_side_angstrom": 14.83, "positions_angstrom": {"As": [[4.01, 7.74, 9.03], [14.01, 10.69, 10.36], [6.42, 11.45, 13.04], [11.0, 6.0, 2.4]], "Se": [[13.46, 8.14, 4.27], [7.96, 0.53, 2.67], [6.91, 13.3, 5.9], [4.13, 6.05, 10.76], [1.46, 5.64, 1.51], [2.85, 3.2, 12.11], [4.25, 6.18, 7.06], [14.67, 13.03, 10.69], [13.04, 4.82, 3.32], [5.88, 4.6, 0.39], [14.23, 12.55, 14.51], [7.26, 6.95, 8.96], [4.41, 11.82, 14.33], [6.74, 0.64, 9.1], [7.12, 10.99, 4.9], [6.72, 13.72, 12.18], [2.49, 14.53, 13.04], [1.26, 10.38, 6.03], [2.96, 11.33, 11.33], [11.58, 6.2, 0.17], [6.82, 7.6, 13.07], [11.55, 10.5, 0.44], [1.67, 3.15, 7.89], [10.59, 1.51, 11.19], [12.71, 10.32, 4.31], [11.84, 11.3, 11.51], [10.15, 0.3, 5.21], [9.43, 11.24, 4.32], [3.72, 2.08, 10.27], [3.12, 7.16, 12.52], [13.18, 3.49, 13.21], [9.55, 3.99, 2.12], [9.29, 10.29, 8.14], [9.43, 9.04, 3.48], [12.79, 10.5, 8.29], [0.55, 5.11, 10.32], [13.54, 1.58, 5.71], [8.07, 5.79, 5.56], [13.78, 7.79, 12.76], [11.1, 14.05, 1.86], [1.4, 9.32, 0.05], [6.66, 1.17, 6.69], [7.21, 3.56, 11.71], [1.66, 8.17, 9.17], [3.48, 10.96, 3.16]], "Te": [[5.71, 8.49, 1.47], [9.25, 2.43, 13.11], [2.22, 6.6, 5.65], [4.02, 2.19, 6.93], [0.58, 1.48, 12.81], [3.28, 4.22, 2.72], [5.93, 1.61, 3.74], [4.19, 13.99, 3.57], [1.32, 13.38, 1.13], [3.44, 14.14, 10.7], [8.49, 8.96, 1.14], [4.83, 2.49, 13.8], [12.43, 3.43, 10.8], [0.81, 1.32, 4.26], [7.99, 5.66, 14.37], [11.88, 7.54, 9.73], [4.22, 9.74, 5.24], [9.12, 12.92, 11.6], [14.41, 3.86, 1.37], [14.32, 14.29, 8.53], [11.53, 13.64, 8.46], [11.55, 2.18, 4.13], [1.98, 10.64, 8.62], [3.03, 2.06, 1.08], [5.9, 12.73, 1.4], [13.9, 7.91, 0.48], [8.29, 8.01, 11.01], [5.27, 10.31, 10.97], [13.35, 6.07, 7.88], [9.79, 12.48, 0.39], [2.22, 8.72, 2.35], [13.09, 14.48, 13.22], [4.97, 12.81, 7.5], [13.94, 11.7, 6.17], [0.59, 4.27, 5.91], [7.31, 0.07, 0.16], [11.04, 9.44, 13.04], [5.61, 7.49, 3.95], [7.27, 9.12, 7.2], [11.66, 6.53, 5.75], [14.7, 13.63, 3.48], [3.01, 14.46, 6.26], [7.38, 4.58, 3.39], [9.77, 4.45, 6.83], [7.65, 3.04, 9.32], [10.45, 5.53, 11.04], [11.93, 1.25, 0.39], [0.76, 5.91, 12.64], [10.41, 1.18, 7.61], [8.44, 12.67, 8.88]]}}, "density": {"method": "The volume that VASP's r²SCAN+rVV10 gave after the learned potential's quench.", "known_error": "It was about 4% under the measured density in 32 chalcogenide glasses and films.", "g_per_cm3": 5.21}, "thermal_conductivity": {"method": "Calculated by the harmonic theory of Allen and Feldman, in r²SCAN+rVV10 without spin, by our plane-wave PAW DFT code. That relaxed the cell's atoms again at its volume, to 0.003 eV/Å, and found its force constants by perturbation theory, at 300 eV and Γ. They were interpolated to 4×4×4 wavevectors. The long-ranged forces of the Born charges are left out in this cell, where the filled and empty levels at that k-point, which may be a defect's, lie within 0.5 eV, and the levels there are smeared by 0.05 eV. A mode's diffusivity sums its couplings to the others by the heat flux, and we gave that sum's delta function a Gaussian's standard deviation of 0.28 meV, which is four spacings of the lower half of the modes. The modes have Bose–Einstein statistics, and the structure is frozen at every temperature. Anharmonicity, the long free paths of sound waves, any electrons' heat and a film's interfaces are left out.", "known_error": "It usually reads low, and it failed its check on changes. For about 35 chalcogenide glasses and films at room temperature, it gave a median of about 0.75 of the measured value, and 0.6 to 1.15 for eight in ten. Most bulk selenides read about 0.7, as did Ge₂Sb₂Te₅, the best-measured film, while one laboratory's films and two Te-rich glasses mostly read high. It followed the changes among bulk Ge–Ga–Se glasses, but among like tellurides it did worse than assuming none. Other temperatures are unchecked, and many such glasses soften or crystallise below 600 K.", "cautions": ["Some of these results are doubtful; see the notes after them."], "at_300_k_w_per_m_k": 0.148, "along_x_y_and_z_at_300_k_w_per_m_k": [0.157, 0.136, 0.15], "by_temperature_w_per_m_k": {"100 K": 0.14, "150 K": 0.145, "200 K": 0.146, "250 K": 0.147, "300 K": 0.148, "400 K": 0.148, "500 K": 0.148, "600 K": 0.148}, "notes_on_the_results": {"cautions": ["In this cell, some interpolated modes away from Γ are imaginary, and are left out."]}}, "notes_on_the_results": {"remarks": ["One melt gave no relaxation. The relaxation stalled."]}, "run_times": ["r²SCAN+rVV10 relaxation, perturbation theory and Allen–Feldman sums in our DFT code (99 atoms): 2,772 s on 16 vCPUs (AMD EPYC)."]}